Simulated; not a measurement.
{"formula": "Ba2MnZrO6", "space_group": "Fm-3m", "property": "relaxed structure and formation energy", "method": {"name": "r²SCAN+U (U = 1.7 eV on Mn)", "program": "dft", "known_error": "On oxides and halides with a U in our tests, it missed measured formation enthalpies by 0.03 eV per atom and volumes by 1% on average. Its competing phases and elements may have used one too. Put on one zero, their energies agreed within 0.13 meV per atom in nine of ten, but about one magnetic run in fifty ended in another state."}, "notes": ["A learned potential took the relaxation's first steps, and DFT finished it. No distortion of lower symmetry was looked for, except any that an order of spins or orbitals brings, so the crystal may be unstable against one.", "The hull is built from a list of measured and predicted phases of these elements, in the same method. Most of those were relaxed by a learned potential and then loosely by DFT, which in a few left the potential's cell as it was.", "The energies of the metals with a U, and of O₂, F₂ and Cl₂, each have a shift that is fitted to measured formation enthalpies.", "The formation energy is relative to bcc Ba, Mn's fitted energy, ω-Zr (not its usual form) and O₂'s fitted energy.", "Our list of phases has no other structure of this formula, so none was compared.", "Its gap is called direct or indirect in the zone of the magnetic cell, which is twice as large as the crystal's primitive cell and folds its bands.", "In our tests on oxides, the gap in r²SCAN with a U missed measured ones by 0.5 eV on average, and was about as often too wide as too narrow.", "r²SCAN+U can choose the wrong magnetic order, or give one to a crystal that really has none."], "caution": "Some of these results are doubtful; see the notes after them.", "values": {"formation_energy_eV_per_atom": -3.091, "energy_above_hull_meV_per_atom": 37, "band_gap_eV": 2.34, "gap_is_direct": true, "least_direct_gap_eV": 2.34, "density_g_per_cm3": 6.5, "volume_Å3_per_atom": 13.2, "magnetic_order": "antiferromagnetic", "kind_of_order_is_decided_in_this_method": true, "net_moment_μB_per_formula_unit": 0.0, "dimensions_of_bonding": 3, "is_polar": false, "nearest_neighbours_Å": {"Mn–O": 1.94, "Zr–O": 2.1, "Ba–O": 2.86}, "neighbours": {"Ba": "12 O at 2.86 Å [BaO₁₂ cuboctahedron]", "Mn": "6 O at 1.94 Å [MnO₆ octahedron]", "Zr": "6 O at 2.10 Å [ZrO₆ octahedron]", "O": "1 Mn at 1.94 Å, 1 Zr at 2.10 Å (Mn–O–Zr 180°) and 4 Ba at 2.86 Å"}, "shortest_distances_of_other_pairs_Å": {"Ba–Mn": 3.5, "Ba–Zr": 3.5}, "lowest_mixture_of_other_formulas": [{"formula": "Ba4Mn3ZrO12", "space_group": "R-3m", "share_of_atoms": 0.667, "formation_energy_eV_per_atom": -2.849, "structure_is_from": "OQMD"}, {"formula": "BaZrO3", "space_group": "Pm-3m", "share_of_atoms": 0.333, "formation_energy_eV_per_atom": -3.685, "structure_is_from": "the Materials Project"}], "energy_above_that_mixture_meV_per_atom": 37}, "structure": {"cell": {"a": 8.082}, "sites": [["Ba", "8c", 0.25, 0.25, 0.25], ["Mn", "4a", 0, 0, 0], ["Zr", "4b", 0.5, 0.5, 0.5], ["O", "24e", 0.2398, 0, 0]], "relaxed_in": "r²SCAN+U (U = 1.7 eV on Mn)", "before_relaxation": {"source": "a calculated one from the Alexandria database", "space_group": "Fm-3m", "cell": {"a": 8.196}, "sites": [["Ba", "8c", 0.25, 0.25, 0.25], ["Mn", "4a", 0, 0, 0], ["Zr", "4b", 0.5, 0.5, 0.5], ["O", "24e", 0.2406, 0, 0]]}}, "notes_on_the_results": {"notes": ["Through its 12 O, Ba shares faces with 6 Ba, 4 Mn and 4 Zr, and corners with 12 Ba. Through its 6 O, Mn shares faces with 8 Ba, and corners with 6 Zr. Through its 6 O, Zr shares faces with 8 Ba, and corners with 6 Mn.", "In rougher runs, whose k-points may differ, another magnetic order lies only 1.0 meV per Mn above the one that is given, and has a gap in r²SCAN+U that is about 0.5 eV narrower.", "Occupations of the d shells' natural orbitals, out of 1 for each spin, with U = 1.7 eV on Mn: Mn, majority 0.99 × 3, 0.48 × 2 and minority 0.31 × 2, 0.13 × 3."]}, "run_times": {"relaxation_and_ground_state": ["The learned potential PET-OMat, first guess at the structure, which DFT may not use (10 atoms): 9 s on 4 vCPUs (AMD EPYC).", "r²SCAN+U single point, 7 runs (spin-polarised): from 6 s (10 atoms, 4×4×4 k-mesh) to 17 s (20 atoms, 32 k-points, light settings) on 4 vCPUs (AMD EPYC), summing to 87 s.", "r²SCAN+U single point (20 atoms, 256 k-points, spin-polarised): 20 s on 16 vCPUs (AMD EPYC).", "r²SCAN+U relaxation (10 atoms, 4×4×4 k-mesh, spin-polarised, 5 steps): 15 s on 4 vCPUs (AMD EPYC).", "r²SCAN+U single point (10 atoms, 4×4×4 k-mesh, light settings): 3 s on 4 vCPUs (AMD EPYC).", "r²SCAN+U single point with band energies, 2 runs (20 atoms, 256 k-points, spin-polarised): 20 s (bands at 39 k-points) and 22 s (bands at 20 k-points) on 16 vCPUs (AMD EPYC).", "Together these used 24 vCPU-minutes."]}}